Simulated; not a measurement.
{"formula": "LiUNbO6", "space_group": "P2_1/c", "property": "orbital make-up of the electronic states", "method": {"name": "r²SCAN, with Löwdin's projections of the states", "program": "our DFT code", "known_error": "In our tests on 61 crystals, our DFT code and VASP agreed within 0.05 eV on a centre and 1 point on a share nine times in ten, but another choice of orbitals often changes a share by 10 to 60% of itself, and typically moves a centre by 0.1 eV, or by 0.3 for an early metal's d and 0.7 for a metal's p."}, "notes": ["Our DFT code projects the states on free atoms' orbitals, made orthogonal by Löwdin's method, and our own script averages over energy, so counts and shares are approximate.", "A shell's centre is the mean energy of the middle 80% of its filled states, over all its element's atoms, and its marks are the means around their 10% and 90% points. Its count includes its share of the bonds, so a formally empty shell has one too.", "What a shell has below the lowest energy that is counted, as in the 2s bands of N, O and F, is left out, so its count can be short.", "Energies are from the valence-band top, and states are counted down to −12 eV. A shell may have gaps between its marks, so its centre is a mean and needn't be a level. Weight in a distant band can pull a mark far out, and the centre too.", "In reality the 5f states of U are much changed by spin–orbit coupling and by correlation, which are left out, so their figures are only a rough guide.", "The shares of the highest filled and the lowest empty state are means over any states that are degenerate with them. Those within 0.3 eV can differ, since a flatter band nearby can outweigh that state.", "The rest of the states lies in shells that aren't named, such as most elements' outer s, or in no orbital, as between the atoms. Most metals' empty p shells aren't projected on, so their neighbours' counts and shares take in part of that weight.", "The d shell of U is wide enough to take in part of the neighbours' states, so its weight in the filled states can be too high.", "The remaining notes are on the crystal's structure and ground state.", "Where empty 5f levels set the gap, that in r²SCAN can be far narrower than a hybrid functional's, and we haven't tested it against measurement.", "With spin–orbit coupling a gap in r²SCAN is usually too narrow, so it needn't be nearer the real one than the gap without."], "caution": "The crystal's structure or ground state is in some doubt; see the notes after the results.", "structure": {"cell": {"a": 10.244, "b": 6.439, "c": 7.551, "beta": 100.81}, "sites": [["Li", "4e", 0.0014, 0.0001, 0.3184], ["U", "4e", 0.307, 0.1987, 0.5786], ["Nb", "4e", 0.2748, 0.7493, 0.8192], ["O", "4e", 0.0975, 0.7483, 0.275], ["O", "4e", 0.1251, 0.161, 0.5332], ["O", "4e", 0.296, 0.0527, 0.2855], ["O", "4e", 0.3035, 0.0477, 0.868], ["O", "4e", 0.3107, 0.6745, 0.0788], ["O", "4e", 0.4875, 0.2176, 0.6249]], "relaxed_in": "r²SCAN", "starting_structure": "a calculated one from the Materials Project"}, "values": {"filled_shells": {"U 6d": {"electrons_per_atom": 1.6, "centre_eV": -3.27, "lower_mark_eV": -4.4, "upper_mark_eV": -2.0}, "U 5f": {"electrons_per_atom": 2.5, "centre_eV": -1.84, "lower_mark_eV": -3.2, "upper_mark_eV": -0.5}, "Nb 4d": {"electrons_per_atom": 2.5, "centre_eV": -3.43, "lower_mark_eV": -4.8, "upper_mark_eV": -1.8}, "O 2p": {"electrons_per_atom": 4.6, "centre_eV": -2.2, "lower_mark_eV": -4.1, "upper_mark_eV": -0.6}}, "shares_within_0.3_eV_of_the_valence_band_top_percent": {"O 2p": 78, "U 5f": 15, "Nb 4d": 1, "the rest": 7}, "shares_within_0.3_eV_of_the_conduction_band_bottom_percent": {"U 5f": 95, "Nb 4d": 2, "O 2p": 2, "the rest": 1}, "shares_of_the_highest_filled_state_percent": {"O 2p": 74, "U 5f": 17, "Nb 4d": 1, "the rest": 8}, "shares_of_the_lowest_empty_state_percent": {"U 5f": 78, "Nb 4d": 18, "O 2p": 3, "the rest": 1}}, "ground_state": {"method": "r²SCAN", "program": "our DFT code", "energy_above_hull_meV_per_atom": 0, "magnetic_order": "none"}, "notes_on_the_results": {"notes": ["The remaining notes are on the crystal's structure and ground state.", "The ground state's band edges weren't searched for again with spin–orbit coupling, so its gap with that may be too wide."]}, "run_times": {"this_property": ["Our DFT code, r²SCAN single point with density of states (36 atoms, 48 k-points, 432-point k-mesh for the density of states): 95 s on 16 vCPUs (AMD EPYC)."]}}